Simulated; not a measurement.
{"formula": "Nb2Ru5ZnB2", "space_group": "P4/mbm", "property": "orbital make-up of the electronic states", "method": {"name": "r²SCAN, with Löwdin's projections of the states", "program": "our DFT code", "known_error": "In our tests on 61 crystals, our DFT code and VASP agreed within 0.05 eV on a centre and 1 point on a share nine times in ten, but another choice of orbitals often changes a share by 10 to 60% of itself, and typically moves a centre by 0.1 eV, or by 0.3 for an early metal's d and 0.7 for a metal's p."}, "notes": ["Our DFT code projects the states on free atoms' orbitals, made orthogonal by Löwdin's method, and our own script averages over energy, so counts and shares are approximate.", "A shell's centre is the mean energy of the middle 80% of its filled states, over all its element's atoms, and its marks are the means around their 10% and 90% points. Its count includes its share of the bonds, so a formally empty shell has one too.", "In our tests against measurement (in arXiv:1505.05245 and arXiv:2007.11150), r²SCAN put the d states of Zn and Cd 1.6 to 3.2 eV too high.", "Energies are from the Fermi level, and states are counted down to −12 eV, or −17 for Nb 4d, Zn 3d and B 2p. A shell may have gaps between its marks, so its centre is a mean and needn't be a level. Weight in a distant band can pull a mark far out, and the centre too.", "Densities of states are of both spins, and are converged to about 5%, except beside narrow peaks and in dips. Those at the Fermi level are averaged over about 0.1 eV, so beside a steep edge they take in its tail.", "The rest of the states lies in shells that aren't named, such as most elements' outer s, or in no orbital, as between the atoms. Most metals' empty p shells aren't projected on, so their neighbours' counts and shares take in part of that weight."], "structure": {"cell": {"a": 9.217, "c": 3}, "sites": [["Nb", "4g", 0.176, 0.676, 0], ["Ru", "2c", 0, 0.5, 0.5], ["Ru", "8j", 0.0713, 0.2153, 0.5], ["Zn", "2a", 0, 0, 0], ["B", "4g", 0.374, 0.874, 0]], "relaxed_in": "r²SCAN", "starting_structure": "a calculated one from the Alexandria database"}, "values": {"filled_shells": {"Nb 4d": {"electrons_per_atom": 3.9, "centre_eV": -2.83, "lower_mark_eV": -5.6, "upper_mark_eV": -0.7}, "Ru 4d": {"electrons_per_atom": 7.3, "centre_eV": -2.8, "lower_mark_eV": -5.7, "upper_mark_eV": -0.6}, "Zn 3d": {"electrons_per_atom": 9.9, "centre_eV": -6.97, "lower_mark_eV": -7.2, "upper_mark_eV": -6.1}, "B 2p": {"electrons_per_atom": 2.4, "centre_eV": -4.34, "lower_mark_eV": -6.3, "upper_mark_eV": -1.5}}, "states_at_the_fermi_level_per_eV_per_atom": 0.49, "mean_states_per_eV_per_atom_in_ranges_from_the_fermi_level": {"−1.5 to 0 eV": 0.87, "−0.3 to 0 eV": 0.65, "0 to 0.3 eV": 0.46, "0 to 1.5 eV": 0.47}, "shares_at_the_fermi_level_percent": {"Ru 4d": 66, "Nb 4d": 21, "B 2p": 3, "Zn 3d": 1, "the rest": 9}, "states_at_the_fermi_level_per_eV_per_atom_of_its_element": {"Nb 4d": 0.52, "Ru 4d": 0.64, "Zn 3d": 0.049, "B 2p": 0.083}}, "ground_state": {"method": "r²SCAN", "program": "our DFT code", "energy_above_hull_meV_per_atom": 0, "magnetic_order": "none"}, "notes_on_the_results": {"notes": ["Within 1.5 eV of the Fermi level the density of states, per eV and atom and averaged over about 0.1 eV, is highest (1.01) at −1.00 eV. Within 1.5 eV of the Fermi level it is lowest (0.22) at +0.95 eV."]}, "run_times": {"this_property": ["Our DFT code, r²SCAN single point with density of states (20 atoms, 192 k-points, 1,078-point k-mesh for the density of states): 33 s on 16 vCPUs (AMD EPYC)."]}}